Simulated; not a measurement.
{"formula": "RbNaNpF6", "space_group": "P-31c", "property": "refractive index and optical absorption", "method": {"name": "r²SCAN by independent particles, moved to HSE06's gap, without excitons, local fields, phonons or spin–orbit coupling", "program": "dft", "known_error": "We have no test on magnets, and in our tests on 54 other crystals with direct gaps over 1.2 eV, it missed the refractive index measured below the gap by 3% on average."}, "notes": ["Spin–orbit coupling, which is left out, splits a partly filled f shell, and may change the gap and this spectrum markedly.", "The onsets share the error of HSE06's gap. We have no test on such magnets, and in our tests on four magnetic dioxides of actinides HSE06 missed the measured gap by 0.3 eV on average.", "The remaining notes are on the crystal's structure and ground state.", "A partly filled 5f shell has several states in r²SCAN, and a calculation can end in one that is up to 0.1 eV per atom above the lowest, with another gap and another ranking of the magnetic orders.", "The ground state's moments on neptunium are the spins alone, without the orbital moments that spin–orbit coupling brings. The real moments on neptunium, and their order, may be quite different, or they may vanish.", "r²SCAN puts the filled 5f levels of neptunium too high and the empty ones too low, so the real gap may be much wider than r²SCAN's, as it was by 1.5 to 2 eV in our tests of three dioxides.", "r²SCAN can choose the wrong magnetic order, or give one to a crystal that really has none."], "caution": "Some of these results are doubtful; see the notes after them.", "structure": {"cell": {"a": 6.031, "c": 11.649}, "sites": [["Rb", "2b", 0, 0, 0], ["Na", "2c", "1/3", "2/3", 0.25], ["Np", "2d", "2/3", "1/3", 0.25], ["F", "12i", 0.0169, 0.3798, 0.6491]], "relaxed_in": "r²SCAN", "starting_structure": "a calculated one from the Alexandria database"}, "values": {"refractive_index_at_long_wavelengths": 1.4, "electronic_permittivity": 1.96, "refractive_index_at_589_nm": 1.41, "refractive_index_at_589_nm_by_polarisation": {"across c": 1.41, "along c": 1.4}, "birefringence_at_long_wavelengths": 0.017, "birefringence_at_589_nm": 0.018, "abbe_number": 79, "onset_of_direct_absorption_at_1_per_μm_eV": 7.76, "onset_above_band_gap_eV": 3.54, "onset_of_direct_absorption_at_10_per_μm_eV": 8.07, "direct_absorption_at_589_nm_per_μm": 0, "efficiency_of_an_ideal_solar_cell_0.5_μm_thick_by_direct_absorption_percent": 0.0}, "ground_state": {"method": "r²SCAN", "program": "dft", "energy_above_hull_meV_per_atom": 56, "magnetic_order": "antiferromagnetic"}, "notes_on_the_results": {"notes": ["Every transition is moved up by 2.17 eV, which makes the least direct gap 4.22 eV, as in HSE06. That is also its band gap.", "The transition across r²SCAN's least direct gap is forbidden or nearly so: its Kane energy 2|p|²/m is under 0.01 eV. No transition at that point up to 3.0 eV higher has a mean Kane energy of 1 eV.", "Direct absorption that is under 1 per μm, but can still matter in a thick piece, begins at the least direct gap of 4.22 eV.", "Some polarisation reaches 1 per μm at 7.71 eV, and at 7.88 eV all of them do, a spread of 0.17 eV. By axis, it is first reached at 7.72 eV across c and 7.88 eV along c. In between, the strongest absorption falls back to 1.3 per μm, at 7.80 eV.", "Up to 11 eV, the mean ε₂, smoothed by 0.1 eV, has peaks of 1.6 at 8.5 eV, 1.3 at 9.2 eV, 1.7 at 9.6 eV and 1.2 at 10.7 eV.", "The shift exceeds the gap that it corrects, so the strength of the absorption near the edge is uncertain. Where that absorption is strong, the index is uncertain too, even at long wavelengths. In a magnet one shift for all transitions is crude, and those within an ion's own shell, which colour many such crystals, are missing. With Np, spin–orbit coupling could lower the edge by anything from almost nothing to about 1.2 eV, and no value from this spectrum is corrected for that. If p, d or f levels of Np form a band edge, spin–orbit coupling mixes them, which can brighten a weak or forbidden transition, though not one that parity forbids, and can shrink the spread between polarisations. r²SCAN misplaces the f levels of Np, so the transitions from or to them are unreliable."]}, "run_times": {"this_property": ["HSE06 single point with band energies, 2 runs (36 atoms, 12 k-points, bands at 6 k-points, spin-polarised): 12 to 21 min each on 32 vCPUs (Intel Xeon).", "PBEsol+U single point, 3 runs (36 atoms, 9 k-points, spin-polarised): 24 to 98 s each on 16 vCPUs, summing to 3.0 min.", "PBEsol+U search for the lowest filling of the orbitals (36 atoms, 9 k-points, spin-polarised, light settings): 2.5 min on 16 vCPUs (AMD EPYC).", "r²SCAN single point with independent-particle optics, 2 runs (36 atoms, 48 k-points, spin-polarised): 13 min (1 k-point for the optics, 106 empty bands) and 34 min (188 empty bands, k·p interpolation between the k-points) on 32 vCPUs.", "Together these used 44 vCPU-hours."]}}